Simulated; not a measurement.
{"formula": "Na4FeO3", "space_group": "Cc", "property": "lattice thermal conductivity", "of": {"temperature_K": 600}, "method": {"name": "the phonons' Boltzmann equation with three-phonon, four-phonon and isotope scattering but none by spins, and wave-like tunnelling between branches, on forces from r²SCAN+U", "program": "The DFT code, phono3py 4.13 and FourPhonon 1.3, with our own scripts for the force constants", "known_error": "In our tests near 300 K, some in PBEsol, crystals that were too anharmonic for this method or had imaginary modes came out at 0.3 to 4 times the measured value."}, "notes": ["The crystal is taken as perfectly ordered, and any mixing of its elements on one kind of site, as in a solid solution, would usually lower the conductivity, and greatly if their masses differ widely.", "An element's sites are numbered in the order in which the structure lists them.", "Wavevectors q are in the reciprocal axes of the conventional cell.", "The remaining notes are on the crystal's structure and ground state.", "In our tests on oxides, the gap in r²SCAN with a U missed measured ones by 0.5 eV on average, and was about as often too wide as too narrow.", "r²SCAN+U can choose the wrong magnetic order, or give one to a crystal that really has none."], "caution": "Some of these results are doubtful; see the notes after them.", "values": {"conductivity_W_per_m_K": null}, "structure": {"cell": {"a": 10.924, "b": 5.774, "c": 8.154, "beta": 113.62}, "sites": [["Na", "4a", 0, 0.1558, 0], ["Na", "4a", 0.0754, 0.2884, 0.6844], ["Na", "4a", 0.174, 0.1604, 0.4002], ["Na", "4a", 0.2698, 0.3377, 0.086], ["Fe", "4a", 0.4032, 0.148, 0.7851], ["O", "4a", 0.0673, 0.4989, 0.9254], ["O", "4a", 0.2331, 0.0105, 0.6881], ["O", "4a", 0.4468, 0.4499, 0.7367]], "relaxed_in": "r²SCAN+U (U = 2.5 eV on Fe)", "starting_structure": "a calculated one from the Materials Project"}, "ground_state": {"method": "r²SCAN+U", "program": "dft", "energy_above_hull_meV_per_atom": 0, "magnetic_order": "antiferromagnetic"}, "notes_on_the_results": {"notes": ["The conductivity isn't settled, since in displacements as large as thermal motion's at 600 K the cubic forces are 35.3% of the harmonic ones, and we trust force constants of the lattice at rest only up to 30%. The fitted force constants give no imaginary phonon.", "Its phonons' widths are on average 8.7% of their frequencies, where we trust this perturbation theory only up to 8%. Without four-phonon scattering, whose calculated rates are unsure once they are so high, the mean width would be 5.4%. The solution itself came to 1.21 W/(m K), as a mean over directions. That and the figures below may be far off, and count as no values. In our tests, crystals that were too anharmonic mostly came out at 0.4 to 0.9 times their measured conductivities, but CuI at 4 times. The force constants were fitted to the forces in 70 randomly displaced supercells, with Born charges found by perturbation theory with PBEsol+U, on the crystal as relaxed in that, with a U of 3.5 eV on Fe.", "By direction, the solution came to 1.14 W/(m K) along a, 1.27 along b and 1.16 along c, and its principal values are 1.10, 1.26 and 1.27. The lowest lies 29° from a.", "The forces are those of the antiferromagnetic state that was calculated, at 0 K. Its spins or orbitals then have less symmetry than the crystal, so the fit averages the force constants over their domains, and misses the harmonic forces by 0.4%. Heat that the spins carry is left out, and so is their scattering of phonons. That scattering would lower the lattice's part, above all where the spins are disordered. In our test at 300 K, MnF₂, MnO and MnTe, and NiO and Fe₂O₃ with a U, came out at 0.7 to 1.4 times their measured conductivities, but Cr₂O₃ at 3.4 times.", "The heat capacity is 2.70 MJ/(m³ K). In displacements as large as classical thermal motion's, the cubic forces are 35% of the harmonic ones. The strongest bonds set that figure, which says little of a loosely held atom. Over all the modes, most of which carry little heat, the phonons' widths are on average 8.7% of their frequencies, and would be 5.4% without four-phonon scattering. Four-phonon collisions make 25% of the scattering of those that carry the heat.", "Half of the heat is carried by phonons below 54 cm⁻¹, and nine tenths below 212, in a spectrum that reaches 632 and whose widest gap runs from 402 to 526. Half is carried by free paths of over 4.2 nm, in modes that hold 0.71% of the heat capacity. Half is carried by phonons that are faster than 2.5 km/s, and half by those that live longer than 1.4 ps. These medians follow whichever modes still carry the heat, so more scattering can raise them.", "By frequency, in steps of 50 cm⁻¹ from zero, the shares of the heat are 45, 29, 9, 6, 5 and 2%, with 4% above 300. By branch, counted from the lowest at each wavevector, the first 6 carry 25, 24, 20, 4, 3 and 1%, and the other 42 together 23%.", "These are the 8 modes with the largest shares of the heat on this mesh of 450 wavevectors, each with its number of equivalent wavevectors, its frequency, speed and lifetime, and their joint share: branch 1 at q = (1/5, 0, 0), ×2, 16 cm⁻¹, 2.4 km/s, 27 ps, 3.5%; branch 3 at q = (1/5, 0, −1/5), ×2, 45 cm⁻¹, 5.0 km/s, 4.1 ps, 2.9%; branch 3 at q = (0, 0, 1/5), ×2, 46 cm⁻¹, 5.0 km/s, 3.9 ps, 2.7%; branch 3 at q = (1/5, 0, 0), ×2, 40 cm⁻¹, 5.9 km/s, 3.5 ps, 2.6%; branch 2 at q = (0, 1/9, 0), ×2, 21 cm⁻¹, 3.1 km/s, 11 ps, 2.3%; branch 2 at q = (1/5, 0, −1/5), ×2, 24 cm⁻¹, 3.1 km/s, 8.4 ps, 2.3%; branch 3 at q = (0, 1/9, 0), ×2, 37 cm⁻¹, 5.7 km/s, 3.3 ps, 2.2%; branch 1 at q = (1/5, 1/9, −1/5), ×4, 29 cm⁻¹, 2.7 km/s, 6.8 ps, 2.2%. The modes nearest Γ also stand for the longer waves that the mesh misses, so their shares, and those of the lowest frequencies, depend on the mesh. The four-phonon rates are sampled at random, so the lifetime and share of a mode that is scattered mostly that way can be far off.", "It would be 19% higher without four-phonon scattering, the same with one isotope of each element, and the same by relaxation times, which treat every collision as resisting the flow. Tunnelling between modes gives 52% of it, or 0.63 W/(m K), which is left out of the shares of the heat above. Our own correction for the longest sound waves, which phono3py's mesh samples poorly, gives 7% of the conductivity. In grains of 100 nm, whose walls scatter every phonon, it is 1.16 W/(m K), or 96% as much. That includes 0.63 W/(m K) of tunnelling, which was calculated again with the walls' scattering added to the modes' widths. Of the heat in those grains, tunnelling aside, half is carried below 57 cm⁻¹ and nine tenths below 220, and the lowest three branches carry 66%. With tunnelling, the conductivity within such a grain is 1.07 W/(m K) along a, 1.23 along b and 1.11 along c. Tunnelling isn't calculated again for the mean values without four-phonon scattering and with one isotope of each element, but is held at 0.63 W/(m K).", "By the fitted force constants, the lowest optical mode at Γ is 67 cm⁻¹, with 92% of its kinetic energy on Na (53% on Na4 and 21% on Na1); and the lowest mode of the waves that double the cell, at q = (0, 0, 1/2), is 58 cm⁻¹, with 54% of its kinetic energy on Na (16% on Na4 and 15% on Na1), 25% on Fe and 21% on O. A mode can be low because its atoms are heavy, so these shares needn't show which atom is held most loosely.", "At 600 K its phonons are strongly damped. Heat then also shifts their frequencies, which is left out, and can change the value by a third or more.", "A separate calculation of its harmonic spectrum, by frozen waves, found no imaginary mode at its own wavevectors.", "The remaining notes are on the crystal's structure and ground state.", "The lowest calculated mixture of competing phases rests on the fitted energy of Fe, with which that metal's compounds are usually off by 0.1 eV for each of its atoms, and seldom by over 0.3. Alloys and other metal-rich compounds of Fe are left out in r²SCAN+U, and one of them might lower the mixture."]}, "run_times": {"this_property": ["Drawing of randomly displaced supercells: 3 s on 4 vCPUs (AMD EPYC).", "r²SCAN+U single point, 74 runs (spin-polarised): from 27 s (96 atoms, 4 k-points) to 3.3 min (160 atoms, 2×2×2 k-mesh) on 16 vCPUs (AMD EPYC), summing to 1.9 h.", "PBEsol+U single point, 3 runs (32 atoms, spin-polarised): from 12 s (24 k-points) to 37 s (90 k-points) on 16 vCPUs (AMD EPYC), summing to 69 s.", "PBEsol+U search for the lowest filling of the orbitals (32 atoms, 6 k-points, spin-polarised, light settings): 29 s on 4 vCPUs (AMD EPYC).", "PBEsol+U relaxation (32 atoms, 24 k-points, spin-polarised, 5 steps): 26 s on 16 vCPUs (AMD EPYC).", "PBEsol+U single point with band energies, 2 runs (32 atoms, 90 k-points, spin-polarised): 44 s (bands at 33 k-points) and 62 s (bands at 91 k-points) on 16 vCPUs (AMD EPYC).", "PBEsol+U DFPT permittivity and Born charges with their ground state (32 atoms, 60 k-points, further k-points of its own for the field's response, spin-polarised): 2.9 min on 16 vCPUs (AMD EPYC).", "phono3py and FourPhonon, phonon Boltzmann transport with three-phonon scattering and randomly sampled four-phonon processes, after a fit of force constants to given forces (16 atoms, 450 three-phonon q-points): 11 min on 16 vCPUs (AMD EPYC).", "Together these used 35 vCPU-hours."]}}